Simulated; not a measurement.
{"formula": "La4MnOSe6", "space_group": "P6_3mc", "property": "band gap and magnetic moments under pressure", "method": {"name": "r²SCAN, from cells of slightly less and more volume with the shape and atoms relaxed, at 0 K", "program": "dft", "known_error": "In our tests of r²SCAN on nine mostly stiff crystals without moments, the gap's dE/d ln V was on average 1.0 eV from the measured one and its dE/dP 7 meV per GPa, though a soft crystal's error per GPa can be many times that, and those tests say nothing of a magnet's slopes."}, "notes": ["The remaining notes are on the crystal's structure and ground state.", "r²SCAN can choose the wrong magnetic order, or give one to a crystal that really has none."], "caution": "The crystal's structure or ground state is in some doubt; see the notes after the results.", "values": {"gap_slope_with_pressure_meV_per_GPa": -36.9, "gap_slope_with_log_volume_eV": 2.49, "least_direct_gap_slope_with_log_volume_eV": 2.33, "log_moment_slope_with_log_volume": 0.13, "hydrostatic_bulk_modulus_GPa": 67.5}, "structure": {"cell": {"a": 9.814, "c": 7.114}, "sites": [["La", "2b", "1/3", "2/3", 0], ["La", "6c", 0.1999, 0.8001, 0.4524], ["Mn", "2a", 0, 0, 0.2789], ["O", "2b", "1/3", "2/3", 0.3362], ["Se", "6c", 0.1247, 0.8753, 0.0552], ["Se", "6c", 0.47, 0.53, 0.7373]], "relaxed_in": "r²SCAN", "starting_structure": "a measured one from the Crystallography Open Database"}, "ground_state": {"method": "r²SCAN", "program": "dft", "energy_above_hull_meV_per_atom": 5, "band_gap_eV": 1.94, "magnetic_order": "antiferromagnetic"}, "notes_on_the_results": {"notes": ["With 2% less and more volume (steps of 0.02 in ln V), and the shape and atoms relaxed, in the same magnetic order, the pressure changes by +1.41 and −1.29 GPa, which is a bulk modulus of 67.5 GPa. Each 1% of volume changes a by 0.33% and c by 0.33%.", "The r²SCAN gap changes by −50 meV when squeezed and by +49 meV when stretched, so dE/d ln V is 2.49 eV and dE/dP is −36.9 meV per GPa.", "The least direct gap changes by −47 meV when squeezed and by +46 meV when stretched, so its dE/d ln V is 2.33 eV and its dE/dP is −34.5 meV per GPa.", "The integral of the spin density's size, which is 0.40 μB per atom, changes by −0.25% when squeezed and by +0.25% when stretched, so d ln m/d ln V is 0.13.", "The remaining notes are on the crystal's structure and ground state.", "Without a U, the gap in r²SCAN of a compound with moments on an open d shell can be several times too narrow."]}, "run_times": {"this_property": ["r²SCAN relaxation in a fixed cell, 5 runs (24 atoms, 96 k-points, spin-polarised): from 70 s (1 step) to 3.3 min (5 steps) on 16 vCPUs (AMD EPYC), summing to 13 min.", "r²SCAN single point with band energies, 3 runs (24 atoms, 96 k-points, bands at 23 k-points, spin-polarised): 74 to 86 s each on 16 vCPUs (AMD EPYC), summing to 3.9 min.", "Together these used 4.5 vCPU-hours."]}}